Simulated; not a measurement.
{"series": "A film of a tetragonal (P4mm) perovskite-type crystal (001), 17 cation planes thick, ending in BO₂, at the polar bulk's lattice, between SrO-ended SrMoO₃(001) electrodes", "what_changes": "the film", "about": "These values are gathered from the members' own records, and the series may have further members that aren't given here. A pair of members is compared in the methods that have both. The methods disagree on it if two put it in opposite orders, each by more than any stated margin, and it's otherwise too close to tell if one is within that margin. Signs are counted likewise. A percentage is null where the mean size is within the margin. Agreement between methods doesn't show that they're right.", "quantities": [{"quantity": "the electron barrier at the top electrode, with the polarisation pointing towards it, with HSE06's band edges, in eV", "methods_and_checks": ["Each is a shorted, periodic stack at 0 K, relaxed in r²SCAN+rVV10 in VASP from one domain, with interfaces that the learned potential PET-MAD proposed. The other methods are single points on that structure. The electrodes are strained onto the film, by amounts and in cells that can differ between members. An alloy is one ordered arrangement. A stack with an electrode of pure Fe, Co or Ni has collinear spin, and any other has no spin, even if it's magnetic. A barrier is the distance from the Fermi level to the film's band edge, extrapolated to its outermost cations along the straight line of the electrostatic potential at its middle's atoms, whose slope is the field. In a polar (001) fluorite that line is fitted with a tail from each face, which falls to 31% a plane, so its field is the one that the middle would have without the faces' distortions. The values with HSE06's edges are r²SCAN+rVV10's, moved by HSE06's shift of the edge in the film's bulk, so for one bulk their changes are r²SCAN+rVV10's own. These ideal interfaces miss our marks against measured ones, which are rough, oxidised and full of defects. Our 52 barriers with HSE06's edges are a mean of 0.6 eV (28%) off, counting three that we couldn't calculate as wholly wrong, and their changes between electrodes 0.47 eV (94%), with 71% of signs right. In GaN the Fermi level always came out too near the valence band, by up to 1.2 eV. In our own tests, HSE06 in the whole stack differed from its edges alone by a mean of 0.15 eV, and by up to 0.7 (25%). An electrode twice as thick moved two stacks' barriers by up to 0.07 eV (3%), and Quantum ESPRESSO matched VASP's PBEsol barriers to a mean of 0.01 eV (under 1%). Faces of nearly the same energy can have very different barriers, and the search can miss a lower one. Between HfO₂, Hf₀.₅Zr₀.₅O₂ and ZrO₂ on one electrode, beyond the usual shift between those films, 30% of the barriers differed by over 0.25 eV (14% of their mean), and the worst by 2.5 eV, which can reverse the change on switching. So such a difference may come from the face that was found, and not from the film or electrode."]}, {"quantity": "the electron barrier at the top electrode, with the polarisation pointing towards it, in eV", "methods_and_checks": ["Each is a shorted, periodic stack at 0 K, relaxed in r²SCAN+rVV10 in VASP from one domain, with interfaces that the learned potential PET-MAD proposed. The other methods are single points on that structure. The electrodes are strained onto the film, by amounts and in cells that can differ between members. An alloy is one ordered arrangement. A stack with an electrode of pure Fe, Co or Ni has collinear spin, and any other has no spin, even if it's magnetic. A barrier is the distance from the Fermi level to the film's band edge, extrapolated to its outermost cations along the straight line of the electrostatic potential at its middle's atoms, whose slope is the field. In a polar (001) fluorite that line is fitted with a tail from each face, which falls to 31% a plane, so its field is the one that the middle would have without the faces' distortions. These ideal interfaces miss our marks against measured ones, which are rough, oxidised and full of defects. Our 52 barriers with HSE06's edges are a mean of 0.6 eV (28%) off, counting three that we couldn't calculate as wholly wrong, and their changes between electrodes 0.47 eV (94%), with 71% of signs right. In GaN the Fermi level always came out too near the valence band, by up to 1.2 eV. In our own tests, HSE06 in the whole stack differed from its edges alone by a mean of 0.15 eV, and by up to 0.7 (25%). An electrode twice as thick moved two stacks' barriers by up to 0.07 eV (3%), and Quantum ESPRESSO matched VASP's PBEsol barriers to a mean of 0.01 eV (under 1%). Faces of nearly the same energy can have very different barriers, and the search can miss a lower one. Between HfO₂, Hf₀.₅Zr₀.₅O₂ and ZrO₂ on one electrode, beyond the usual shift between those films, 30% of the barriers differed by over 0.25 eV (14% of their mean), and the worst by 2.5 eV, which can reverse the change on switching. So such a difference may come from the face that was found, and not from the film or electrode."], "members": [{"member": "BaTiO₃", "note": "Its cell has 16 Å², with an electrode strained by up to 0%. It has doubts on the k-mesh and spin. ", "r²SCAN+rVV10": -0.31, "PBEsol": -0.32, "LDA": -0.31, "RPBE": -0.31, "TASK": -0.32}, {"member": "PbTiO₃", "note": "Its cell has 15 Å², with an electrode strained by up to 3%. It has doubts on the k-mesh. ", "PBEsol": -0.54, "LDA": -0.54, "RPBE": -0.54, "TASK": -0.58}, {"member": "PbZr₀.₅Ti₀.₅O₃", "note": "Its cell has 32 Å², with an electrode strained by up to 0%. It has doubts on the k-mesh. ", "r²SCAN+rVV10": -0.51, "PBEsol": -0.48, "LDA": -0.48, "RPBE": -0.48, "TASK": -0.55}]}, {"quantity": "the electron barrier at the top electrode, with the polarisation pointing away from it, with HSE06's band edges, in eV", "methods_and_checks": ["Each is a shorted, periodic stack at 0 K, relaxed in r²SCAN+rVV10 in VASP from one domain, with interfaces that the learned potential PET-MAD proposed. The other methods are single points on that structure. The electrodes are strained onto the film, by amounts and in cells that can differ between members. An alloy is one ordered arrangement. A stack with an electrode of pure Fe, Co or Ni has collinear spin, and any other has no spin, even if it's magnetic. A barrier is the distance from the Fermi level to the film's band edge, extrapolated to its outermost cations along the straight line of the electrostatic potential at its middle's atoms, whose slope is the field. In a polar (001) fluorite that line is fitted with a tail from each face, which falls to 31% a plane, so its field is the one that the middle would have without the faces' distortions. The values with HSE06's edges are r²SCAN+rVV10's, moved by HSE06's shift of the edge in the film's bulk, so for one bulk their changes are r²SCAN+rVV10's own. These ideal interfaces miss our marks against measured ones, which are rough, oxidised and full of defects. Our 52 barriers with HSE06's edges are a mean of 0.6 eV (28%) off, counting three that we couldn't calculate as wholly wrong, and their changes between electrodes 0.47 eV (94%), with 71% of signs right. In GaN the Fermi level always came out too near the valence band, by up to 1.2 eV. In our own tests, HSE06 in the whole stack differed from its edges alone by a mean of 0.15 eV, and by up to 0.7 (25%). An electrode twice as thick moved two stacks' barriers by up to 0.07 eV (3%), and Quantum ESPRESSO matched VASP's PBEsol barriers to a mean of 0.01 eV (under 1%). Faces of nearly the same energy can have very different barriers, and the search can miss a lower one. Between HfO₂, Hf₀.₅Zr₀.₅O₂ and ZrO₂ on one electrode, beyond the usual shift between those films, 30% of the barriers differed by over 0.25 eV (14% of their mean), and the worst by 2.5 eV, which can reverse the change on switching. So such a difference may come from the face that was found, and not from the film or electrode."], "members": [{"member": "BaTiO₃", "note": "Its cell has 16 Å², with an electrode strained by up to 0%. It has doubts on the k-mesh and spin. "}, {"member": "PbTiO₃", "note": "Its cell has 15 Å², with an electrode strained by up to 3%. It has doubts on the k-mesh. ", "HSE06's edges on r²SCAN+rVV10's line-up": 1.04}, {"member": "PbZr₀.₅Ti₀.₅O₃", "note": "Its cell has 32 Å², with an electrode strained by up to 0%. It has doubts on the k-mesh. ", "HSE06's edges on r²SCAN+rVV10's line-up": 1.63}]}, {"quantity": "the electron barrier at the top electrode, with the polarisation pointing away from it, in eV", "methods_and_checks": ["Each is a shorted, periodic stack at 0 K, relaxed in r²SCAN+rVV10 in VASP from one domain, with interfaces that the learned potential PET-MAD proposed. The other methods are single points on that structure. The electrodes are strained onto the film, by amounts and in cells that can differ between members. An alloy is one ordered arrangement. A stack with an electrode of pure Fe, Co or Ni has collinear spin, and any other has no spin, even if it's magnetic. A barrier is the distance from the Fermi level to the film's band edge, extrapolated to its outermost cations along the straight line of the electrostatic potential at its middle's atoms, whose slope is the field. In a polar (001) fluorite that line is fitted with a tail from each face, which falls to 31% a plane, so its field is the one that the middle would have without the faces' distortions. These ideal interfaces miss our marks against measured ones, which are rough, oxidised and full of defects. Our 52 barriers with HSE06's edges are a mean of 0.6 eV (28%) off, counting three that we couldn't calculate as wholly wrong, and their changes between electrodes 0.47 eV (94%), with 71% of signs right. In GaN the Fermi level always came out too near the valence band, by up to 1.2 eV. In our own tests, HSE06 in the whole stack differed from its edges alone by a mean of 0.15 eV, and by up to 0.7 (25%). An electrode twice as thick moved two stacks' barriers by up to 0.07 eV (3%), and Quantum ESPRESSO matched VASP's PBEsol barriers to a mean of 0.01 eV (under 1%). Faces of nearly the same energy can have very different barriers, and the search can miss a lower one. Between HfO₂, Hf₀.₅Zr₀.₅O₂ and ZrO₂ on one electrode, beyond the usual shift between those films, 30% of the barriers differed by over 0.25 eV (14% of their mean), and the worst by 2.5 eV, which can reverse the change on switching. So such a difference may come from the face that was found, and not from the film or electrode."], "members": [{"member": "BaTiO₃", "note": "Its cell has 16 Å², with an electrode strained by up to 0%. It has doubts on the k-mesh and spin. ", "r²SCAN+rVV10": 0.16, "PBEsol": 0.11, "LDA": 0.09, "RPBE": 0.13, "TASK": 0.25}, {"member": "PbTiO₃", "note": "Its cell has 15 Å², with an electrode strained by up to 3%. It has doubts on the k-mesh. ", "r²SCAN+rVV10": 0.52, "PBEsol": 0.4, "LDA": 0.37, "TASK": 0.67}, {"member": "PbZr₀.₅Ti₀.₅O₃", "note": "Its cell has 32 Å², with an electrode strained by up to 0%. It has doubts on the k-mesh. ", "LDA": 1.05, "RPBE": 1.14, "TASK": 1.6}]}, {"quantity": "the upward polarisation in the film's middle, as a share of the bulk's at the same strain, after relaxing from the upward state", "methods_and_checks": ["Each is a shorted, periodic stack at 0 K, relaxed in r²SCAN+rVV10 in VASP from one domain, with interfaces that the learned potential PET-MAD proposed. The other methods are single points on that structure. The electrodes are strained onto the film, by amounts and in cells that can differ between members. An alloy is one ordered arrangement. A stack with an electrode of pure Fe, Co or Ni has collinear spin, and any other has no spin, even if it's magnetic. The barriers' changes on switching also miss our mark. Eight are a mean of 0.7 eV (130%) from measured ones, which is worse than guessing no change. SrRuO₃'s screening length on BaTiO₃ is 2.1 and 3.4 times two measured ones. An electrode twice as thick moved two stacks' changes by 0.05 eV (14 and 10%). Faces of nearly the same energy can have very different barriers, and the search can miss a lower one. Between HfO₂, Hf₀.₅Zr₀.₅O₂ and ZrO₂ on one electrode, beyond the usual shift between those films, 30% of the barriers differed by over 0.25 eV (14% of their mean), and the worst by 2.5 eV, which can reverse the change on switching. So such a difference may come from the face that was found, and not from the film or electrode."], "members": [{"member": "BaTiO₃", "note": "Its cell has 16 Å², with an electrode strained by up to 0%. It has doubts on the k-mesh and spin. ", "r²SCAN+rVV10": 0.72}, {"member": "KNbO₃", "note": "Its cell has 16 Å², with an electrode strained by up to 0%. Polarised upwards: Its polar displacements reverse part of the way across, and point inwards on both sides, so its polarisation and field are only means over two opposed domains. It has doubts on the k-mesh and a rough line-up. ", "r²SCAN+rVV10": 0.07}, {"member": "PbTiO₃", "note": "Its cell has 15 Å², with an electrode strained by up to 3%. It has doubts on the k-mesh. ", "r²SCAN+rVV10": 0.7}, {"member": "PbZr₀.₅Ti₀.₅O₃", "note": "Its cell has 32 Å², with an electrode strained by up to 0%. It has doubts on the k-mesh. ", "r²SCAN+rVV10": 0.83}]}, {"quantity": "the top electrode's electron barrier with the polarisation pointing away from it, less that with it pointing towards it, in eV", "methods_and_checks": ["Each is a shorted, periodic stack at 0 K, relaxed in r²SCAN+rVV10 in VASP from one domain, with interfaces that the learned potential PET-MAD proposed. The other methods are single points on that structure. The electrodes are strained onto the film, by amounts and in cells that can differ between members. An alloy is one ordered arrangement. A stack with an electrode of pure Fe, Co or Ni has collinear spin, and any other has no spin, even if it's magnetic. A barrier is the distance from the Fermi level to the film's band edge, extrapolated to its outermost cations along the straight line of the electrostatic potential at its middle's atoms, whose slope is the field. In a polar (001) fluorite that line is fitted with a tail from each face, which falls to 31% a plane, so its field is the one that the middle would have without the faces' distortions. A cubic electrode on a perovskite starts from one registry in both polarities, and otherwise each polarity has its own lowest interfaces. A change in their bonding can outweigh the imperfect screening, and reverse the sign. The barriers' changes on switching also miss our mark. Eight are a mean of 0.7 eV (130%) from measured ones, which is worse than guessing no change. SrRuO₃'s screening length on BaTiO₃ is 2.1 and 3.4 times two measured ones. An electrode twice as thick moved two stacks' changes by 0.05 eV (14 and 10%). Faces of nearly the same energy can have very different barriers, and the search can miss a lower one. Between HfO₂, Hf₀.₅Zr₀.₅O₂ and ZrO₂ on one electrode, beyond the usual shift between those films, 30% of the barriers differed by over 0.25 eV (14% of their mean), and the worst by 2.5 eV, which can reverse the change on switching. So such a difference may come from the face that was found, and not from the film or electrode."]}, {"quantity": "the top electrode's effective screening length, in Å", "methods_and_checks": ["Each is a shorted, periodic stack at 0 K, relaxed in r²SCAN+rVV10 in VASP from one domain, with interfaces that the learned potential PET-MAD proposed. The other methods are single points on that structure. The electrodes are strained onto the film, by amounts and in cells that can differ between members. An alloy is one ordered arrangement. A stack with an electrode of pure Fe, Co or Ni has collinear spin, and any other has no spin, even if it's magnetic. A barrier is the distance from the Fermi level to the film's band edge, extrapolated to its outermost cations along the straight line of the electrostatic potential at its middle's atoms, whose slope is the field. In a polar (001) fluorite that line is fitted with a tail from each face, which falls to 31% a plane, so its field is the one that the middle would have without the faces' distortions. The effective screening length is ε₀ times the barrier's change on switching, over the displacement field's. A cubic electrode on a perovskite starts from one registry in both polarities, and otherwise each polarity has its own lowest interfaces. A change in their bonding can outweigh the imperfect screening, and reverse the sign. The barriers' changes on switching also miss our mark. Eight are a mean of 0.7 eV (130%) from measured ones, which is worse than guessing no change. SrRuO₃'s screening length on BaTiO₃ is 2.1 and 3.4 times two measured ones. An electrode twice as thick moved two stacks' changes by 0.05 eV (14 and 10%). Faces of nearly the same energy can have very different barriers, and the search can miss a lower one. Between HfO₂, Hf₀.₅Zr₀.₅O₂ and ZrO₂ on one electrode, beyond the usual shift between those films, 30% of the barriers differed by over 0.25 eV (14% of their mean), and the worst by 2.5 eV, which can reverse the change on switching. So such a difference may come from the face that was found, and not from the film or electrode."]}, {"quantity": "the field along the polarisation, in MV/cm", "methods_and_checks": ["Each is a shorted, periodic stack at 0 K, relaxed in r²SCAN+rVV10 in VASP from one domain, with interfaces that the learned potential PET-MAD proposed. The other methods are single points on that structure. The electrodes are strained onto the film, by amounts and in cells that can differ between members. An alloy is one ordered arrangement. A stack with an electrode of pure Fe, Co or Ni has collinear spin, and any other has no spin, even if it's magnetic. A barrier is the distance from the Fermi level to the film's band edge, extrapolated to its outermost cations along the straight line of the electrostatic potential at its middle's atoms, whose slope is the field. In a polar (001) fluorite that line is fitted with a tail from each face, which falls to 31% a plane, so its field is the one that the middle would have without the faces' distortions. A cubic electrode on a perovskite starts from one registry in both polarities, and otherwise each polarity has its own lowest interfaces. A change in their bonding can outweigh the imperfect screening, and reverse the sign. The barriers' changes on switching also miss our mark. Eight are a mean of 0.7 eV (130%) from measured ones, which is worse than guessing no change. SrRuO₃'s screening length on BaTiO₃ is 2.1 and 3.4 times two measured ones. An electrode twice as thick moved two stacks' changes by 0.05 eV (14 and 10%). Faces of nearly the same energy can have very different barriers, and the search can miss a lower one. Between HfO₂, Hf₀.₅Zr₀.₅O₂ and ZrO₂ on one electrode, beyond the usual shift between those films, 30% of the barriers differed by over 0.25 eV (14% of their mean), and the worst by 2.5 eV, which can reverse the change on switching. So such a difference may come from the face that was found, and not from the film or electrode."]}]}